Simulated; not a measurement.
{"formula": "MgTa2Ir3Sb3", "space_group": "Cc", "property": "point defect", "of": {"defect": "Sb vacancy", "site": ["Sb", "4a", 0.2417, 0.0774, 0.7565]}, "method": {"name": "DD-RSH-CAM supercell at one k-point, with the atoms held where r²SCAN left them after a search in PBEsol, and corrected for its size", "program": "VASP 6.6.1, with our DFT code for the band gap and the permittivities, and pydefect 0.10.1 for the correction"}, "notes": ["This method has missed carriers that trap themselves on low-spin Co in its oxides, so it may miss one on Ir here, and a level near a band edge may in truth be deeper."], "caution": "Some of these results are doubtful; see the notes after them.", "values": {"host_band_gap_eV": 1.38, "stable_charges": null, "transition_levels": [{"charges": "+1/0", "above_valence_band_eV": null, "below_conduction_band_eV": null}, {"charges": "0/-1", "above_valence_band_eV": null, "below_conduction_band_eV": null}, {"charges": "-1/-2", "above_valence_band_eV": 0.89, "below_conduction_band_eV": 0.49}, {"charges": "-2/-3", "above_valence_band_eV": 1.03, "below_conduction_band_eV": 0.35}]}, "structure": {"cell": {"a": 7.608, "b": 13.17, "c": 7.614, "beta": 109.51}, "sites": [["Mg", "4a", 0, 0.0856, 0], ["Ta", "4a", 0.0027, 0.2517, 0.5052], ["Ta", "4a", 0.0048, 0.4168, 0.0051], ["Ir", "4a", 0.3644, 0.4065, 0.1145], ["Ir", "4a", 0.3721, 0.2402, 0.6373], ["Ir", "4a", 0.3969, 0.0833, 0.1368], ["Sb", "4a", 0.2417, 0.0774, 0.7565], ["Sb", "4a", 0.2508, 0.2468, 0.2578], ["Sb", "4a", 0.2662, 0.4198, 0.7488]], "relaxed_in": "r²SCAN", "starting_structure": "a calculated one from the Open Quantum Materials Database"}, "ground_state": {"method": "r²SCAN", "program": "our DFT code", "energy_above_hull_meV_per_atom": 0, "magnetic_order": "none"}, "notes_on_the_results": {"notes": ["Charges from +3 to −3 were calculated, in a supercell of 54 atoms whose images lie 9.8 Å apart. There, at one mean-value k-point, away from Γ, VASP relaxed 19 defect structures with PBEsol, and then, with r²SCAN, the best at each charge that the defect held. A relaxation stops, often at its first step in the second functional, once it is predicted to gain under 4 meV more in the first or 8 meV in the second, and that gain is counted. One that runs out of steps may have up to 50 meV left. The size correction (after Kumagai and Oba) uses a static permittivity of 22 to 23 by axis. Of three sites it is on the one that is lowest at a charge of +1, by 0.02 and 0.14 eV in PBEsol. Its other charges were started only there, and on another site its levels may differ.", "VASP then ran DD-RSH-CAM on five of the defect's structures and on the perfect cell, with the atoms held. Those are the states that were stable in r²SCAN or might become so, and the hybrid hasn't tested any other charge. The valence-band top is the perfect cell's highest level, moved by r²SCAN's step from its k-point to the true top, and the gap of 1.4 eV is DD-RSH-CAM's by our DFT code. These values leave out spin–orbit coupling, which narrows the ground state's gap by 0.10 eV. DD-RSH-CAM's share of exact exchange falls from 100% at short range to 6% at long range, which is the inverse of the crystal's electronic permittivity, and is half way between at 0.3 Å. Where a band edge is made of d levels whose shell isn't full, DD-RSH-CAM's gap can be far too wide: by 1 to 3 eV in the monoxides from MnO to NiO (Liu et al., 2020, J. Phys.: Condens. Matter 32, 015502). In our tests it is 0.7 eV too wide in TiO₂, whose shell is empty, and in LiCoO₂, whose cobalt has no moment, it is 6.5 eV where HSE06 gives 4.2.", "A carrier is widely spread in the hybrid. In so small a cell its exchange with itself and the size correction then make its level too deep, so that isn't settled. In our tests such acceptors came out 0.15 to 0.35 eV deeper than measured.", "As the Fermi level rises through the gap, the defect's charge seems to go from +1 to 0, then −1, then −2, then −3. (+1/0) isn't settled, and came out 0.39 eV above the valence-band top and 0.98 eV below the conduction-band bottom. (0/−1) isn't settled, and came out 0.57 eV above the valence-band top and 0.81 eV below the conduction-band bottom. (−1/−2) lies 0.89 eV above the valence-band top and 0.49 eV below the conduction-band bottom. (−2/−3) lies 1.03 eV above the valence-band top and 0.35 eV below the conduction-band bottom.", "Counting from the valence-band top, the study from r²SCAN's energies, in HSE06's gap of 1.5 eV, has (+1/0) at 0.20 eV; (0/−1) at 0.39 eV; (−1/−2) at 0.97 eV; (−2/−3) at 1.14 eV. That puts (+1/0) 1.33 eV, (0/−1) 1.14 eV, (−1/−2) 0.55 eV and (−2/−3) 0.38 eV below HSE06's conduction-band bottom.", "At a charge of +1, its 4 nearest Ir (at first 2.65 to 2.74 Å away) move about 0.05 Å inwards, its 2 nearest Mg (at first 3.02 to 3.07 Å away) move about 0.05 Å inwards, and its 4 nearest Ta (at first 3.09 to 3.20 Å away) move by under 0.05 Å on average. At a charge of 0, with one unpaired electron and 59% of the atoms' spin on four Ta and one Ir, its 4 nearest Ir (at first 2.65 to 2.74 Å away) move by under 0.05 Å on average, its 2 nearest Mg (at first 3.02 to 3.07 Å away) move about 0.05 Å inwards, and its 4 nearest Ta (at first 3.09 to 3.20 Å away) move by under 0.05 Å on average. At a charge of −1, its 4 nearest Ir (at first 2.65 to 2.74 Å away) move by under 0.05 Å on average, its 2 nearest Mg (at first 3.02 to 3.07 Å away) move about 0.1 Å inwards, and its 4 nearest Ta (at first 3.09 to 3.20 Å away) move about 0.05 Å inwards. At a charge of −2, with one unpaired electron and 78% of the atoms' spin on five Ta and two Ir, its 4 nearest Ir (at first 2.65 to 2.74 Å away) move about 0.05 Å outwards, its 2 nearest Mg (at first 3.02 to 3.07 Å away) move about 0.15 Å inwards, and its 4 nearest Ta (at first 3.09 to 3.20 Å away) move about 0.05 Å inwards. At a charge of −3, its 4 nearest Ir (at first 2.65 to 2.74 Å away) move about 0.05 Å outwards, its 2 nearest Mg (at first 3.02 to 3.07 Å away) move about 0.2 Å inwards, and its 4 nearest Ta (at first 3.09 to 3.20 Å away) move about 0.1 Å inwards.", "At a charge of +1 and 0 a carrier has a wide orbital, which in so small a cell gains up to 0.12 eV too much by exchange with itself, so it may be bound that much less.", "The study in r²SCAN has these doubts, which the hybrid hasn't tested. A separate search, for the crystal's doping limits, found this defect lower, with a formation energy at the valence-band top of 5.58 eV at a charge of −2, 6.06 eV at −3 and 6.71 eV at −4, though perhaps on another site. So a stable charge or a level may be missing or wrong here.", "In r²SCAN another spin lay about as low at a charge of −3. The hybrid wasn't run with that spin, so such a charge may be more stable than it seems here.", "The charge −2 is stable by only 0.07 eV, which is within this method's error, so it may not be stable at all.", "The remaining notes are on the crystal's structure and ground state.", "Without spin–orbit coupling, a narrow gap in r²SCAN of a compound of Sb, Te, Hg or Tl can be too wide as well as too narrow."], "on_the_method": {"known_error": "This sort of defect wasn't checked systematically, but donors' levels deeper than 0.1 eV were 0.4 eV from measured ones on average, and anion vacancies' 0.2 eV."}}, "run_times": {"this_property": ["Our DFT code, r²SCAN DFPT permittivity and Born charges with their ground state (18 atoms, 4×4×4 k-mesh, further k-points of its own for the field's response): 2.7 min on 16 vCPUs (Intel Xeon).", "Our DFT code, RPA@r²SCAN dielectric matrix at one q-point with its ground state (18 atoms, 1 k-point, 1,500 empty bands, 150 eV screening cutoff): 43 s on 16 vCPUs (Intel Xeon).", "Our DFT code, DD-RSH-CAM single point (18 atoms, 36 k-points): 8.2 min on 16 vCPUs (Intel Xeon).", "Our DFT code, DD-RSH-CAM's screened stand-in single point with band energies (18 atoms, 36 k-points, bands at 2 k-points): 4.9 min on 16 vCPUs (Intel Xeon).", "Our DFT code, r²SCAN single point (18 atoms, 3×3×3 k-mesh): 22 s on 4 vCPUs (Intel Xeon).", "Our DFT code, HSE06 single point with band energies (18 atoms, 36 k-points, bands at 2 k-points): 4.2 min on 16 vCPUs (Intel Xeon).", "Our DFT code, r²SCAN single point with band energies (18 atoms, 63 k-points, bands at 4 k-points): 38 s on 4 vCPUs (Intel Xeon).", "Our DFT code, r²SCAN DFPT Γ-point phonons, permittivity and Born charges with their ground state (18 atoms, 4×4×4 k-mesh, further k-points of its own for the field's response): 5.5 min on 16 vCPUs (Intel Xeon).", "pydefect, finite-size charge corrections, 27 runs: 1 to 3 s each on 4 vCPUs, summing to 57 s.", "Its runs, timed or not, include those on the perfect crystal, and the semilocal search for the defect's structures."]}}